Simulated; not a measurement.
{"formula": "Cs3YU2Te6", "space_group": "C2/m", "property": "Bader charges", "method": {"name": "r²SCAN+rVV10, with Bader's analysis of the density", "program": "our DFT code", "known_error": "In our tests on over 100 crystals, our DFT code's and VASP's mean charges of an element differed by 0.01 e in the median, and by about 0.3 e at most, in perchlorates, where our DFT code's match a calculation with all the electrons."}, "notes": ["A Bader charge is not an oxidation state: in a salt it's usually smaller, and in an alloy it also counts how the atoms share the space.", "Our own script averages the atoms' charges, and gives any maximum of the density on a bond between two like atoms of a non-metal or metalloid to those atoms.", "The values leave out spin–orbit coupling.", "The remaining notes are on the crystal's structure and ground state.", "A partly filled 5f shell has several states in r²SCAN, and a calculation can end in one that is up to 0.1 eV per atom above the lowest, with another gap and another ranking of the magnetic orders.", "The ground state's moments on uranium are the spins alone, without the orbital moments that spin–orbit coupling brings. The real moments on uranium, and their order, may be quite different, or they may vanish.", "With spin–orbit coupling a gap in r²SCAN+rVV10 is usually too narrow, so it needn't be nearer the real one than the gap without.", "r²SCAN+rVV10 can choose the wrong magnetic order, or give one to a crystal that really has none."], "caution": "The crystal's structure or ground state is in some doubt; see the notes after the results.", "structure": {"cell": {"a": 7.962, "b": 13.788, "c": 9.26, "beta": 106.66}, "sites": [["Cs", "2a", 0, 0, 0], ["Cs", "4g", 0, 0.331, 0], ["Y", "2d", 0, 0.5, 0.5], ["U", "4h", 0, 0.1664, 0.5], ["Te", "4i", 0.2393, 0, 0.6958], ["Te", "8j", 0.2279, 0.3369, 0.6945]], "relaxed_in": "r²SCAN+rVV10", "starting_structure": "a calculated one from the Alexandria database"}, "values": {"mean_charges_e": {"Cs": 0.75, "Y": 1.88, "U": 1.73, "Te": -1.27}, "mean_basin_volumes_Å3": {"Cs": 40.5, "Y": 17.0, "U": 24.9, "Te": 49.8}}, "ground_state": {"method": "r²SCAN+rVV10", "program": "our DFT code", "energy_above_hull_meV_per_atom": 0, "magnetic_order": "ferromagnetic", "kind_of_order_is_decided_in_this_method": false}, "notes_on_the_results": {"notes": ["The remaining notes are on the crystal's structure and ground state.", "The magnetic order is undecided, since the lowest states are too close to rank with confidence.", "The gap depends on the order: in r²SCAN+rVV10 and on the same k-points, another state, with opposed spins and no net moment, has a gap that is 0.08 eV wider.", "The magnetic order is in doubt, since the runs that ranked the orders may have filled the orbitals differently.", "In r²SCAN+rVV10, a gap as narrow as this crystal's is often half the real one, or less."]}, "run_times": {"this_property": ["Our DFT code, r²SCAN+rVV10 single point with Bader charges (12 atoms, 100 k-points, spin-polarised): 5.4 min on 16 vCPUs (AMD EPYC)."]}}